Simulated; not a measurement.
{"formula": "CaAtCl", "space_group": "C2/m", "property": "band gap", "method": {"name": "HSE06, without phonons or spin–orbit coupling, but for the values that name the coupling", "program": "dft", "known_error": "We have no test against measurement on compounds of At, and in our tests on ten ionic halides to which it gave 4 to 6 eV, HSE06 was 1.1 to 2.6 eV narrower than the measured band gap."}, "notes": ["The change that spin–orbit coupling makes to the gap is from HSE06 made self-consistent with it.", "Coordinates of k are in the reciprocal axes of the conventional cell.", "The remaining notes are on the crystal's structure and ground state.", "Nearly all the compounds of At from which the hull is built are copies of like elements' compounds, so a missing competing phase is likelier than usual.", "Spin–orbit coupling, left out unless a result names it, is strong in At. In our r²SCAN tests it raised four astatides' formation energies by 0.2 eV per At atom, lowered KAtF₄'s by as much, and narrowed the astatides' gaps by up to 0.9 eV."], "values": {"band_gap_eV": 4.43, "gap_type": "indirect", "valence_top_at": "zone-boundary point k = (1, 0, 0)", "conduction_bottom_at": "Γ", "least_direct_gap_eV": 4.47, "least_direct_gap_at": "Γ", "band_gap_with_spin_orbit_eV": 3.71, "gap_type_with_spin_orbit": "direct, or nearly so", "least_direct_gap_with_spin_orbit_eV": 3.71}, "structure": {"cell": {"a": 14.161, "b": 4.359, "c": 7.372, "beta": 110.53}, "sites": [["Ca", "4i", 0.2473, 0, 0.2622], ["At", "4i", 0.1026, 0, 0.8156], ["Cl", "4i", 0.348, 0, 0.6538]], "relaxed_in": "r²SCAN+rVV10", "starting_structure": "a guess, made by putting other elements into another crystal's structure, with its cell estimated from like compounds, by learned potentials and a fit to DFT's volumes"}, "ground_state": {"method": "r²SCAN+rVV10", "program": "dft", "energy_above_hull_meV_per_atom": 24, "band_gap_eV": 4.01, "band_gap_with_spin_orbit_eV": 3.35, "magnetic_order": "none"}, "notes_on_the_results": {"notes": ["The remaining notes are on the crystal's structure and ground state.", "The crystal's relaxation began in space group P-1 with 6 atoms in the primitive cell, and ended within 0.03 Å of the higher symmetry of space group C2/m."]}, "run_times": {"this_property": ["HSE06 single point with band energies, 2 runs (6 atoms): 17 s (24 k-points, bands at 1 k-point) and 28 s (45 k-points, bands at 7 k-points) on 16 vCPUs (Intel Xeon).", "HSE06+SOC single point with band energies (6 atoms, 24 k-points, bands at 1 k-point): 6.2 min on 16 vCPUs (Intel Xeon).", "Together these used 1.8 vCPU-hours."]}}